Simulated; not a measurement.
{"formula": "Ag2MgInF7", "space_group": "Imma", "property": "band gap", "method": {"name": "HSE06, without phonons or spin–orbit coupling, but for the values that name the coupling", "program": "dft", "known_error": "In our tests on 80 compounds of Cu or Ag, HSE06 missed the measured gap by 0.35 eV on average, and was usually too narrow."}, "notes": ["HSE06's band edges were sought on its k-mesh, at points where the ground state's bands lie at or near their edges, and where its own levels pointed to a narrower gap. So a place that symmetry doesn't fix is usually taken from those bands, and is only rough.", "Coordinates of k are in the reciprocal axes of the conventional cell."], "structure": {"cell": {"a": 7.466, "b": 10.582, "c": 7.803}, "sites": [["Ag", "4a", 0, 0, 0], ["Ag", "4c", 0.25, 0.25, 0.25], ["Mg", "4d", 0.25, 0.25, 0.75], ["In", "4b", 0, 0, 0.5], ["F", "4e", 0, 0.25, 0.8153], ["F", "8h", 0, 0.1012, 0.269], ["F", "16j", 0.2073, 0.1191, 0.5709]], "relaxed_in": "r²SCAN", "starting_structure": "a calculated one from the Materials Cloud three-dimensional crystals database, as copied in the data set Massive Atomic Diversity"}, "values": {"band_gap_eV": 3.44, "gap_type": "indirect", "valence_top_at": "near k = (0.65, 0, 0)", "conduction_bottom_at": "Γ", "least_direct_gap_eV": 3.47, "least_direct_gap_at": "Γ", "band_gap_with_spin_orbit_eV": 3.38}, "ground_state": {"method": "r²SCAN", "program": "dft", "energy_above_hull_meV_per_atom": 9, "band_gap_eV": 1.87, "magnetic_order": "none"}, "notes_on_the_results": {"notes": ["The gap with spin–orbit coupling is HSE06's, less the 0.06 eV that the coupling takes from the gap in r²SCAN on this structure."]}, "run_times": {"this_property": ["HSE06 single point with band energies (22 atoms, 3×3×3 k-mesh, bands at 1 k-point): 27 s on 16 vCPUs (AMD EPYC).", "r²SCAN+SOC single point with band energies (22 atoms, 3×3×3 k-mesh, with a search for the band edges over many further k-points): 12 s on 16 vCPUs (AMD EPYC).", "Together these used 10 vCPU-minutes.", "Of these, the runs added for a study of the band edges with spin–orbit coupling (methods run: r²SCAN+SOC) used 3.2 vCPU-minutes.", "A calculation may also rest on runs that weren't added for it."]}}